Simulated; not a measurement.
{"formula": "Fr2VS2", "space_group": "Ibam", "property": "refractive index and optical absorption", "method": {"name": "r²SCAN+rVV10 by independent particles, moved to HSE06's gap, without excitons, local fields, phonons or spin–orbit coupling", "program": "dft", "known_error": "We have no test on magnets, and in our tests on 54 other crystals with direct gaps over 1.2 eV, it missed the refractive index measured below the gap by 3% on average."}, "notes": ["HSE06 can open a false gap in a magnetic chalcogenide, pnictide or intermetallic compound of V, Cr, Fe, Co or Ni that is really a metal, or make a real gap far too wide: in one of our tests three times the measured one.", "The onsets share the error of HSE06's gap. In our tests on 44 magnetic insulators of 3d metals, HSE06 missed the measured gap, mostly an edge of absorption, by 0.7 eV on average, and was usually too wide.", "The remaining notes are on the crystal's structure and ground state.", "Nearly all the compounds of Fr from which the hull is built are copies of like elements' compounds, so a missing competing phase is likelier than usual.", "Without a U, the gap in r²SCAN+rVV10 of a compound with moments on an open d shell can be several times too narrow.", "r²SCAN+rVV10 can choose the wrong magnetic order, or give one to a crystal that really has none."], "caution": "Some of these results are doubtful; see the notes after them.", "structure": {"cell": {"a": 7.368, "b": 14.013, "c": 6.448}, "sites": [["Fr", "8j", 0.1594, 0.347, 0], ["V", "4a", 0, 0, 0.25], ["S", "8j", 0.1685, 0.0907, 0]], "relaxed_in": "r²SCAN+rVV10", "starting_structure": "a guess, made by putting other elements into another crystal's structure, with its cell estimated from like compounds, by learned potentials and a fit to DFT's volumes"}, "values": {"refractive_index_at_long_wavelengths": 2.26, "electronic_permittivity": 5.13, "refractive_index_at_589_nm": 2.22, "refractive_index_at_589_nm_by_polarisation": {"along a": 2.04, "along b": 2.06, "along c": 2.54}, "birefringence_at_long_wavelengths": 0.17, "birefringence_at_589_nm": 0.496, "abbe_number": null, "onset_of_direct_absorption_at_1_per_μm_eV": 1.51, "onset_above_band_gap_eV": 0.09, "onset_of_direct_absorption_at_10_per_μm_eV": 1.73, "direct_absorption_at_589_nm_per_μm": 1.9, "efficiency_of_an_ideal_solar_cell_0.5_μm_thick_by_direct_absorption_percent": 29.9}, "ground_state": {"method": "r²SCAN+rVV10", "program": "dft", "energy_above_hull_meV_per_atom": 88, "magnetic_order": "antiferromagnetic"}, "notes_on_the_results": {"notes": ["Every transition is moved up by 0.85 eV, which makes the least direct gap 1.42 eV, as in HSE06. That is also its band gap.", "The transition across r²SCAN+rVV10's least direct gap is weak: its Kane energy 2|p|²/m is 0.10 eV, as a mean over polarisations (0.00 along a, 0.00 along b and 0.31 along c). That is summed over the 2 transitions within about 0.03 eV of the lowest. No transition at that point up to 3.0 eV higher has a mean Kane energy of 1 eV.", "Some polarisation reaches 1 per μm at 1.45 eV, and at 1.54 eV all of them do, a spread of 0.09 eV. By axis, it is first reached at 1.52 eV along a, 1.52 eV along b and 1.45 eV along c.", "Up to 8 eV, the mean ε₂, smoothed by 0.1 eV, has peaks of 2.3 at 1.7 eV, 3.0 at 3.2 eV, 3.3 at 5.1 eV and 5.1 at 6.6 eV.", "Light of 589 nm lies above the direct gap, so the index there is the real part of a complex one, which we haven't tested and which can change fast with the wavelength. The mean index rises by 0.3673 from 656 to 486 nm, for an Abbe number of 3.4, which doesn't count, since the crystal absorbs at or near those wavelengths.", "Sunlight (AM1.5G) offers 32.0 mA/cm² above the band gap of 1.42 eV, of which a film 500 nm thick on a mirror, with no reflection at its front, absorbs 28.9. With only the radiative loss of a perfect absorber with that gap, a film's efficiency would be 29.9%. That is as uncertain as the absorption near the edge.", "The shift exceeds the gap that it corrects, so the strength of the absorption near the edge is uncertain. Where that absorption is strong, the index is uncertain too, even at long wavelengths. In a magnet one shift for all transitions is crude, and those within an ion's own shell, which colour many such crystals, are missing.", "The order of its spins splits polarisations that the given structure makes alike, so the spread of the onsets is unsure, and the birefringence may owe something to that order."]}, "run_times": {"this_property": ["HSE06 single point with band energies (20 atoms, 9 k-points, bands at 3 k-points, spin-polarised): 69 s on 32 vCPUs (Intel Xeon).", "r²SCAN+rVV10 single point with independent-particle optics, 2 runs (20 atoms, 72 k-points, spin-polarised): 3.8 min (1 k-point for the optics, 53 empty bands) and 53 min (134 empty bands, k·p interpolation between the k-points) on 16 vCPUs (Intel Xeon).", "Together these used 16 vCPU-hours."]}}